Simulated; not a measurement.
{"formula": "Ti2NiPtAl2", "space_group": "P-6m2", "property": "plasma frequency and Fermi velocity", "method": {"name": "r²SCAN", "program": "The DFT code and BoltzTraP2 26.3.1", "known_error": "In our tests on 28 metals, its plasma frequencies missed the measured ones by 13% in the median and were mostly too high, most of all in the magnets Fe and FeSn, at 1.7 and 2.6 times the measured."}, "notes": ["BoltzTraP2 interpolated the bands from 704 irreducible k-points. The sums over the Fermi surface are at 300 K, without spin–orbit coupling. The plasma frequency is Drude's, unscreened. All electrons are taken to have one mean free path λ, which isn't calculated. Correlations that make electrons heavier are left out.", "These are the figures of the magnetic order that is given, and can change much with that order.", "The remaining notes are on the crystal's structure and ground state.", "r²SCAN can give a metal moments that are too large, or that the real one lacks, and can choose the wrong order."], "values": {"plasma_frequency_eV": 2.66, "rms_fermi_velocity_1e5_m_per_s": 2.74, "resistivity_times_mean_free_path_1e-16_ohm_m2": 21.1, "lowest_plasma_frequency_eV": 2.56, "highest_plasma_frequency_eV": 2.84, "resistivity_times_mean_free_path_along_best_axis_1e-16_ohm_m2": 18.5, "resistivity_times_mean_free_path_along_worst_axis_1e-16_ohm_m2": 22.8}, "structure": {"cell": {"a": 4.321, "c": 5.436}, "sites": [["Ti", "2g", 0, 0, 0.2395], ["Ni", "1c", "1/3", "2/3", 0], ["Pt", "1f", "2/3", "1/3", 0.5], ["Al", "1d", "1/3", "2/3", 0.5], ["Al", "1e", "2/3", "1/3", 0]], "relaxed_in": "r²SCAN", "starting_structure": "a calculated one from the Open Quantum Materials Database"}, "ground_state": {"method": "r²SCAN", "program": "dft", "energy_above_hull_meV_per_atom": 52, "magnetic_order": "antiferromagnetic"}, "notes_on_the_results": {"notes": ["The plasma frequency is 2.56 eV in the ab plane and 2.84 along c, with a root mean square of 2.66. On their own k-mesh, these sums have 0.53 states per eV and atom at the Fermi level.", "The resistivity times λ is 22.8 × 10⁻¹⁶ Ω m² in the ab plane and 18.5 along c, with a harmonic mean of 21.1."]}, "run_times": {"this_property": ["r²SCAN single point with band energies, 9 runs (24 atoms, 360 k-points, spin-polarised): from 1.7 min (bands at 48 k-points) to 5.0 min (bands at 320 k-points) on 16 vCPUs (AMD EPYC), summing to 31 min.", "BoltzTraP2, band interpolation and Boltzmann transport, 4 runs (24 atoms, 26 bands): from 5 s (48 irreducible k-points) to 9 s (704 irreducible k-points) on 4 vCPUs (AMD EPYC), summing to 26 s.", "Together these used 8.4 vCPU-hours."]}}